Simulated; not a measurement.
{"material": "amorphous Si₅₀Al₃₃Ca₁₇ oxide", "family": "silicate glasses and oxynitrides", "design": {"base": "Si", "second": "Al", "second_percent": 33, "third": "Ca", "third_percent": 17, "fourth": null, "fourth_percent": 0, "nitrogen": 0}, "nominal_atomic_percent": {"Al": 12.38, "Ca": 6.38, "O": 62.48, "Si": 18.76}, "method": "One cell of this glass, which learned potentials quenched from the melt and DFT then relaxed. One cell's values scatter about the glass's. Springs kept the hot anions from pairing. So fast a quench leaves more disorder than a real glass has, and the composition may really crystallise or unmix. VASP then calculated the cells in r²SCAN+rVV10 at one k-point, without spin. A cell counts as relaxed if no force is over 0.15 eV/Å. A learned potential proposes how the ions follow a strain or a field, and directions in which it slides are pinned. That can leave one cell's modulus a fifth too high. The moduli are Voigt's averages, an upper bound. Neighbours are counted within 1.32 times the cation's usual distance to its three nearest anions, and their means are over the cations. The mean bond length averages each kind of bond's median. The formation energy is from the elements' crystals and molecules, whose runs had their own cutoff and k-meshes, with no correction. The electrons' responses are plain r²SCAN's. The spectrum is of independent electrons on a finer mesh, with the empty bands raised by HSE06's shift. Tauc's line is fitted where α is 30,000 to 200,000 per cm, and no gap is given where it ends well below the cells' lowest transitions. The index is at 633 nm, from ε∞ in a finite field, with that spectrum's dispersion.", "check_against_measurements": {"summary": "Against measurements on dense films and bulk glasses of oxides and oxynitrides, this method's mean error, and its root-mean-square error in a change, were: density 1% low and 5% (45 cases); Young's modulus 18% low and 21% (29 cases); index 1% high and 3% (34 cases); dielectric constant κ 3% low and 37% (76 cases); Tauc gap 13% low and 23% (31 cases, and 1 with no value). Over amorphous materials of all sorts, they were 1% high and 2% for 50 bond lengths, and 1% high and 13% for 53 coordination numbers. No formation energy or thermal conductivity was compared.", "properties": {"density": {"bar": "met", "least_change_taken_as_resolved": "12%"}, "Young's modulus": {"bar": "missed, with an error in a change of 21% (23% among films), against a bar of 11% and 64% for predicting no change", "least_change_taken_as_resolved": "26%"}, "refractive index": {"bar": "missed, with an error in a change of 4.1% among films, against a bar of 3.5% and 19% for predicting no change", "least_change_taken_as_resolved": "7%"}, "dielectric constant κ": {"bar": "missed, with an error in a change of 37% (45% among films), against a bar of 15% and 90% for predicting no change", "least_change_taken_as_resolved": "57%"}, "Tauc gap": {"bar": "missed, with an error in a change of 23%, against a bar of 9% and 39% for predicting no change", "least_change_taken_as_resolved": "26%"}, "mean bond length": {"bar": "missed, with an error in a change of 2.7% among films, against a bar of 2% and 22% for predicting no change", "least_change_taken_as_resolved": "4%"}, "mean coordination number": {"bar": "missed, with an error in a change of 13% (15% among films), against a bar of 10% and 69% for predicting no change", "least_change_taken_as_resolved": "17%"}}}, "atoms_in_the_cell": {"Al": 12, "Ca": 6, "O": 62, "Si": 19}, "density_g_per_cm3": 2.602, "youngs_modulus_gpa": 82.653, "mean_coordination": 4.486, "mean_bond_length_angstrom": 1.872, "formation_energy_ev_per_atom": -3.122, "static_dielectric_constant": 5.954, "refractive_index": 1.567, "tauc_gap_ev": 6.405, "bulk_modulus_gpa": 58.431, "shear_modulus_gpa": 32.689, "electronic_dielectric_constant": 2.422, "hse06_gap_between_levels_at_gamma_ev": 5.306, "failures": [], "structure_from_the_learned_potential": {"cubic_cell_side_angstrom": 11.066, "positions_angstrom": {"Al": [[7.305, 7.443, 6.912], [5.221, 1.205, 4.723], [10.604, 3.394, 10.335], [2.867, 8.102, 2.182], [3.308, 9.253, 10.681], [0.002, 3.815, 4.402], [3.905, 1.146, 9.626], [4.852, 10.698, 7.199], [5.479, 8.743, 2.333], [8.162, 6.95, 1.651], [7.608, 10.48, 5.67], [0.6, 9.646, 1.583]], "Ca": [[5.214, 6.353, 0.246], [10.66, 10.085, 4.926], [2.398, 2.006, 6.174], [10.09, 6.167, 9.06], [6.408, 10.901, 10.676], [2.46, 4.716, 9.165]], "O": [[7.174, 3.737, 5.699], [6.13, 10.288, 1.974], [4.317, 8.235, 1.102], [10.531, 0.049, 8.805], [5.776, 7.229, 7.756], [1.918, 9.152, 4.844], [4.091, 9.439, 6.235], [2.861, 2.353, 10.407], [9.782, 1.929, 10.789], [0.443, 3.593, 6.088], [0.535, 0.518, 6.374], [7.882, 6.255, 5.801], [7.369, 8.87, 6.028], [0.984, 8.339, 7.108], [5.646, 9.843, 8.501], [4.059, 7.892, 9.679], [9.443, 4.375, 4.526], [8.036, 0.607, 1.383], [3.757, 0.856, 7.876], [8.497, 9.791, 9.864], [4.154, 10.781, 10.59], [2.81, 4.274, 7.022], [6.475, 8.177, 10.2], [1.284, 6.643, 9.079], [0.962, 3.839, 0.136], [4.013, 8.869, 3.495], [3.657, 0.294, 4.548], [1.509, 1.531, 1.424], [7.295, 5.568, 0.928], [10.061, 1.953, 2.343], [0.813, 7.983, 2.454], [4.59, 4.567, 10.044], [5.501, 1.953, 9.849], [8.094, 10.674, 3.937], [9.142, 10.87, 6.469], [8.838, 7.527, 0.082], [9.327, 4.669, 7.143], [0.165, 7.297, 4.841], [2.803, 3.78, 1.846], [6.257, 1.384, 3.365], [2.98, 6.347, 2.381], [2.818, 4.495, 4.379], [4.727, 2.66, 5.503], [10.629, 10.142, 0.319], [0.704, 5.244, 3.214], [8.32, 7.442, 8.478], [6.082, 0.301, 6.017], [9.471, 4.694, 10.677], [2.224, 9.372, 1.089], [0.137, 3.854, 8.729], [7.15, 3.991, 9.878], [0.388, 10.835, 2.917], [2.645, 6.687, 5.756], [0.884, 2.371, 3.872], [8.019, 3.153, 1.217], [4.919, 5.217, 5.784], [5.641, 3.606, 7.806], [10.661, 8.538, 9.264], [2.014, 9.347, 9.442], [9.735, 2.121, 7.47], [6.761, 7.647, 2.342], [9.553, 6.78, 2.716]], "Si": [[1.149, 8.213, 8.763], [1.502, 7.795, 5.7], [5.658, 3.53, 9.418], [2.105, 2.84, 0.672], [8.077, 8.186, 9.898], [2.408, 4.954, 2.891], [0.481, 1.387, 2.659], [10.475, 3.532, 7.313], [11.025, 6.82, 3.263], [3.481, 9.756, 4.808], [7.971, 4.357, 0.142], [10.286, 0.603, 7.294], [8.425, 4.784, 5.717], [9.005, 1.886, 1.128], [10.153, 9.976, 9.87], [5.389, 8.276, 8.876], [5.637, 3.808, 6.216], [7.16, 0.208, 2.749], [3.298, 5.18, 5.813]]}}, "structure_relaxed_by_dft": {"cubic_cell_side_angstrom": 11.008, "positions_angstrom": {"Al": [[7.231, 7.379, 6.87], [5.184, 1.201, 4.677], [10.591, 3.423, 10.304], [2.828, 8.057, 2.143], [3.269, 9.213, 10.618], [0.042, 3.774, 4.364], [3.868, 1.141, 9.553], [4.805, 10.623, 7.16], [5.432, 8.694, 2.335], [8.082, 6.894, 1.653], [7.559, 10.427, 5.659], [0.56, 9.576, 1.583]], "Ca": [[5.125, 6.284, 0.361], [10.582, 10.03, 4.924], [2.397, 2.023, 6.112], [10.037, 6.16, 8.99], [6.353, 10.854, 10.621], [2.499, 4.759, 9.125]], "O": [[7.176, 3.693, 5.666], [6.126, 10.217, 1.972], [4.286, 8.24, 1.08], [10.455, 0.084, 8.794], [5.706, 7.143, 7.71], [1.862, 9.109, 4.802], [4.022, 9.379, 6.204], [2.827, 2.359, 10.304], [9.79, 1.95, 10.755], [0.479, 3.593, 6.054], [0.534, 0.523, 6.35], [7.837, 6.23, 5.734], [7.29, 8.828, 6.021], [0.925, 8.291, 7.055], [5.575, 9.754, 8.464], [3.968, 7.808, 9.633], [9.432, 4.345, 4.483], [8.037, 0.596, 1.383], [3.722, 0.854, 7.811], [8.399, 9.744, 9.802], [4.116, 10.74, 10.545], [2.834, 4.285, 6.994], [6.389, 8.092, 10.163], [1.275, 6.639, 9.048], [0.989, 3.869, 0.192], [3.966, 8.809, 3.475], [3.622, 0.296, 4.496], [1.518, 1.504, 1.4], [7.221, 5.531, 0.899], [10.042, 1.964, 2.372], [0.801, 7.907, 2.435], [4.612, 4.55, 10.017], [5.469, 1.929, 9.785], [8.081, 10.608, 3.935], [9.074, 10.828, 6.469], [8.762, 7.505, 0.107], [9.311, 4.689, 7.096], [0.168, 7.179, 4.812], [2.863, 3.713, 1.844], [6.246, 1.382, 3.34], [2.99, 6.297, 2.288], [2.834, 4.5, 4.349], [4.704, 2.658, 5.453], [10.51, 10.1, 0.352], [0.725, 5.176, 3.157], [8.243, 7.389, 8.431], [6.025, 0.291, 5.976], [9.443, 4.707, 10.644], [2.169, 9.315, 1.055], [0.174, 3.872, 8.697], [7.17, 3.918, 9.796], [0.391, 10.759, 2.922], [2.673, 6.689, 5.721], [0.955, 2.334, 3.874], [7.993, 3.14, 1.227], [4.946, 5.214, 5.72], [5.618, 3.59, 7.752], [10.581, 8.512, 9.22], [1.997, 9.357, 9.356], [9.691, 2.145, 7.44], [6.67, 7.548, 2.37], [9.482, 6.69, 2.693]], "Si": [[1.13, 8.205, 8.71], [1.479, 7.743, 5.661], [5.657, 3.503, 9.361], [2.121, 2.821, 0.663], [7.989, 8.131, 9.853], [2.433, 4.911, 2.848], [0.517, 1.363, 2.659], [10.453, 3.546, 7.281], [10.957, 6.733, 3.229], [3.426, 9.704, 4.772], [7.94, 4.332, 0.134], [10.229, 0.622, 7.277], [8.406, 4.766, 5.664], [8.996, 1.885, 1.141], [10.056, 9.94, 9.837], [5.31, 8.182, 8.841], [5.634, 3.791, 6.165], [7.154, 0.203, 2.739], [3.324, 5.183, 5.779]]}}, "run_times": ["melt and quench on the learned potential PET-MAD-S 1.6 (with VASP's single points, to correct its pressure), 6 runs (96 to 99 atoms): 4,259 to 7,549 s each on 4 vCPUs (AMD EPYC, Intel Xeon).", "r²SCAN+rVV10 relaxation in VASP, 6 runs (96 to 99 atoms): 359 to 980 s each on 16 vCPUs (AMD EPYC, Intel Xeon).", "r²SCAN response to a field in VASP, 4 runs (96 to 99 atoms): 851 to 1,695 s each on 16 vCPUs (AMD EPYC, Intel Xeon).", "r²SCAN+rVV10 force constants in VASP, 4 runs (96 to 99 atoms): 547 to 868 s each on 16 vCPUs (AMD EPYC, Intel Xeon).", "r²SCAN+rVV10 elastic constants in VASP, 6 runs (96 to 99 atoms): 595 to 1,084 s each on 16 vCPUs (AMD EPYC, Intel Xeon).", "HSE06 levels in VASP, 4 runs (96 to 99 atoms): 132 to 221 s each on 16 vCPUs (AMD EPYC).", "r²SCAN optical spectrum in VASP, 4 runs (96 to 99 atoms): 464 to 767 s each on 16 vCPUs (AMD EPYC, Intel Xeon)."]}